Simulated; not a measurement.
{"formula": "Cs3K(O2)3", "space_group": "R-3c", "property": "magnetic ground state among collinear orders", "method": {"name": "r²SCAN", "program": "dft", "known_error": "On oxides and halides that come out as metals without a U in our tests, it told rightly whether a magnet has a net moment or is an antiferromagnet in 25 of 44, and gave moments to 32 of 38 that have no magnetic order. Its competing phases and elements may have used any of our builds. Put on one zero, their energies agreed within 0.13 meV per atom in nine of ten, but about one magnetic run in fifty ended in another state."}, "notes": ["The moments are spins alone, and a site's is that within a sphere whose radius is about 0.4 of its atom's shortest bond.", "r²SCAN can give a metal moments that are too large, or that the real one lacks, and can choose the wrong order."], "caution": "Some of these results are doubtful; see the notes after them.", "structure": {"cell": {"a": 13.056, "c": 8.87}, "sites": [["Cs", "18e", 0.4465, 0, 0.25], ["K", "6b", 0, 0, 0], ["O", "36f", 0.0292, 0.1872, 0.3181]], "relaxed_in": "r²SCAN", "starting_structure": "a calculated one from the Alexandria database"}, "values": {"magnetic_order": "ferromagnetic", "kind_of_order_is_decided_in_this_method": false, "net_moment_μB_per_formula_unit": 2.0, "magnetisation_T": 0.11, "site_moments_μB": {"O": 0.22}, "spin_polarisation_at_fermi_level_percent": -100, "whole_band_gap_of_the_insulating_spin_eV": 4.13, "list_of_orders": [{"order": "parallel spins", "energy_meV_per_magnetic_atom": 0}, {"order": "spins opposed in 2/3 of the O–O pairs at 3.72 Å and none at 3.77 Å", "energy_meV_per_magnetic_atom": 1.9}, {"order": "spins opposed in none of the O–O pairs at 3.72 Å and 2/3 at 3.77 Å", "energy_meV_per_magnetic_atom": 2.7}, {"order": "spins opposed in 1/3 of the O–O pairs at 3.72 Å and 1/3 at 3.77 Å", "energy_meV_per_magnetic_atom": 3.4}]}, "ground_state": {"method": "r²SCAN", "program": "dft", "energy_above_hull_meV_per_atom": 36}, "notes_on_the_results": {"notes": ["By their coarse meshes of k-points, the list's energies can be several meV off.", "The polarisation is averaged over about 0.1 eV, and is negative since it favours the minority spin.", "The magnetic order is undecided, since the lowest states are too close to rank with confidence. One of them has opposed spins and no net moment, and the values are for another.", "This is the lowest state found from 11 collinear starts. The list's distances and energies, per O, are from rougher runs with fewer k-points, on the structure relaxed from parallel spins. With the full k-points, and relaxed only where that promised a gain, the best other state lies 2.0 meV per O higher. The list leaves out further states, from +4.6 up.", "It is a half-metal, with its gap in the majority spin. The crystal's O₂ or O₃ groups have unpaired electrons, which r²SCAN spreads into a band. The superoxides of K, Rb and Cs are really insulators (Kováčik et al., 2012, arXiv:1206.1423), and this crystal may well be one too."]}}